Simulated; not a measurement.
{"formula": "Cs3SnPSe7", "space_group": "P-1", "property": "Bader charges", "method": {"name": "r²SCAN+rVV10, with Bader's analysis of the density", "program": "our DFT code", "known_error": "In our tests on over 100 crystals, our DFT code's and VASP's mean charges of an element differed by 0.01 e in the median, and by about 0.3 e at most, in perchlorates, where our DFT code's match a calculation with all the electrons."}, "notes": ["Sites are numbered by element in the order of the structure's list, and are given only where an element's atoms differ by 0.05 e or more.", "A Bader charge is not an oxidation state: in a salt it's usually smaller, and in an alloy it also counts how the atoms share the space.", "Our own script averages the atoms' charges, and gives any maximum of the density on a bond between two like atoms of a non-metal or metalloid to those atoms.", "The values leave out spin–orbit coupling.", "The remaining notes are on the crystal's structure and ground state.", "The gap in r²SCAN+rVV10 is typically 20 to 30% too narrow, by our tests."], "values": {"mean_charges_e": {"Cs": 0.81, "Sn": 1.24, "P": 0.55, "Se": -0.6}, "charges_of_unlike_sites_e": {"Se1": -0.23, "Se2": -0.41, "Se3": -0.67, "Se4": -0.59, "Se5": -0.76, "Se6": -0.93, "Se7": -0.62}, "mean_basin_volumes_Å3": {"Cs": 38.9, "Sn": 20.7, "P": 15.1, "Se": 37.7}}, "structure": {"cell": {"a": 7.445, "b": 9.86, "c": 12.356, "alpha": 80.39, "beta": 88.39, "gamma": 69.61}, "sites": [["Cs", "2i", 0.0616, 0.466, 0.303], ["Cs", "2i", 0.3294, 0.8787, 0.0971], ["Cs", "2i", 0.374, 0.8133, 0.4786], ["Sn", "2i", 0.4042, 0.5761, 0.8646], ["P", "2i", 0.2214, 0.0631, 0.7214], ["Se", "2i", 0.0272, 0.9299, 0.703], ["Se", "2i", 0.0682, 0.7737, 0.8727], ["Se", "2i", 0.1308, 0.1982, 0.5589], ["Se", "2i", 0.1439, 0.1762, 0.8601], ["Se", "2i", 0.316, 0.4064, 0.029], ["Se", "2i", 0.4685, 0.4791, 0.692], ["Se", "2i", 0.4868, 0.0933, 0.2636]], "relaxed_in": "r²SCAN+rVV10", "starting_structure": "a calculated one from the Materials Project"}, "ground_state": {"method": "r²SCAN+rVV10", "program": "our DFT code", "energy_above_hull_meV_per_atom": 0, "magnetic_order": "none"}, "run_times": {"this_property": ["Our DFT code, r²SCAN+rVV10 single point with Bader charges (24 atoms, 60 k-points): 52 s on 16 vCPUs (AMD EPYC)."]}}